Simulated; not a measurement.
{"material": "amorphous Ga₀.₆Al₀.₄O₁.₅ on GaN", "family": "amorphous insulators on GaN and silicon carbide", "design": {"channel": "GaN", "host": "Ga", "guest": "Al", "share": 0.4, "nitrogen": 0}, "what": "one cell of amorphous Ga₀.₆Al₀.₄O₁.₅", "formula": "Al20Ga30O75", "method": "Quenched from the melt with the learned potential PET-MAD, which also gave the vibrations, and relaxed with its cell in r²SCAN (our DFT code). The gap with vibrations is from one snapshot, so its difference from the gap at rest is noisy. A gap is at Γ. It passes over one filled level for every 20 anions, and up to as many empty ones that are spread over fewer than ten atoms. The optical permittivity is from r²SCAN in VASP.", "check_against_measurements": {"summary": "Barriers for holes were compared with 18 photoemission values from three groups, mostly of simple oxides on GaN. A change of insulator within one group's values was 0.63 eV off, against 1.03 eV for predicting no change, but among the metal oxides alone it was hardly better than predicting no change. Barriers for electrons failed the same check (1.6 eV off, no better than no change), and oxynitrides, the interface's own dipole and the other properties are unchecked.", "properties": {"barrier for holes": {"bar": "missed, with an error in a change of 0.63 eV, where 0.5 was allowed and predicting no change gives 1.03", "least_change_taken_as_resolved": "0.65 eV"}}, "failed": {"barrier for electrons": "an error in a change of 1.63 eV, against a bar of 0.50 and 1.60 for predicting no change"}}, "known_limit": "Against 12 measured cases on GaN and SiC, ten of this method's conduction edges were within about 0.8 eV, as often high as low. MgO's was about 3 eV too low, and that of an oxide of Al and Ti 1.5 eV too high. So a change in the barrier for electrons between insulators was no better than predicting none.", "caveats": ["By our own rule, a cell is partly crystallised if its cations' strongest Bragg peak is over half a perfect crystal's. Glassy ones have 0.15 to 0.4 of it, and some lie between.", "The hybrid's gaps of these glasses can miss those of real films by about 2 eV either way. Silica's is 9.9 eV against a measured 8.9 (Afanas'ev and Stesmans, 2000), and MgO's barriers on GaN are 2.3 eV for holes and 0.1 for electrons, against a measured 1.2 and 2.8 (Supardan and colleagues, 2019)."], "quench_ps": 14.4, "partly_crystallised": false, "density_g_cm3": 4.044, "optical_permittivity_zz": 2.996, "gap_ev": {"r2scan": 3.037, "hse06": 4.165, "dielectric_dependent_pbe0": 5.736, "dielectric_dependent_pbe0_with_vibrations": 5.477}, "cations": {"Al": {"anions_around": 4.65, "median_bond_angstrom": 1.819}, "Ga": {"anions_around": 4.333, "median_bond_angstrom": 1.88}}, "largest_force_left_ev_angstrom": 0.038, "structure_from_learned_potential": {"lattice_angstrom": [[11.63, 0.0, 0.0], [0.0, 11.63, 0.0], [0.0, 0.0, 11.63]], "sites_fractional": [["O", 0.9514, 0.4438, 0.6715], ["O", 0.9992, 0.1209, 0.0698], ["O", 0.6622, 0.9084, 0.287], ["O", 0.5775, 0.0012, 0.5879], ["Ga", 0.3885, 0.6719, 0.4137], ["Ga", 0.0278, 0.1977, 0.5446], ["Al", 0.1544, 0.6213, 0.0409], ["Ga", 0.7007, 0.4094, 0.9463], ["O", 0.4255, 0.436, 0.204], ["O", 0.3357, 0.9271, 0.9158], ["Ga", 0.711, 0.6738, 0.0836], ["Ga", 0.8741, 0.2186, 0.0109], ["Ga", 0.4657, 0.7548, 0.157], ["O", 0.0728, 0.8925, 0.7848], ["O", 0.0935, 0.4467, 0.2448], ["O", 0.7182, 0.2553, 0.011], ["O", 0.571, 0.6406, 0.6289], ["Al", 0.6254, 0.3778, 0.6656], ["Ga", 0.9745, 0.8184, 0.9042], ["Al", 0.0988, 0.4399, 0.6208], ["O", 0.8632, 0.929, 0.8644], ["Ga", 0.3492, 0.1713, 0.1256], ["Al", 0.4213, 0.4198, 0.3534], ["Al", 0.7505, 0.908, 0.1605], ["O", 0.033, 0.1198, 0.4126], ["Al", 0.1175, 0.4462, 0.396], ["Ga", 0.1238, 0.6464, 0.7635], ["Al", 0.9315, 0.7338, 0.1793], ["O", 0.5769, 0.6264, 0.1584], ["O", 0.8644, 0.4189, 0.8897], ["O", 0.4796, 0.4187, 0.6316], ["O", 0.0142, 0.0655, 0.6517], ["O", 0.744, 0.5625, 0.979], ["Al", 0.6204, 0.0256, 0.7332], ["O", 0.1207, 0.9214, 0.2468], ["Ga", 0.4644, 0.3907, 0.8634], ["O", 0.6377, 0.866, 0.7559], ["O", 0.2248, 0.1083, 0.8482], ["Al", 0.6223, 0.1308, 0.0092], ["Ga", 0.1104, 0.9324, 0.6334], ["O", 0.3442, 0.6424, 0.5606], ["O", 0.769, 0.7471, 0.2171], ["O", 0.3823, 0.7229, 0.7543], ["Ga", 0.5484, 0.0192, 0.2274], ["Ga", 0.0365, 0.9766, 0.1234], ["Ga", 0.9011, 0.0568, 0.7666], ["Ga", 0.6258, 0.5613, 0.5011], ["O", 0.4322, 0.8489, 0.5688], ["Ga", 0.9744, 0.3369, 0.8052], ["O", 0.1548, 0.7433, 0.6366], ["O", 0.9763, 0.6735, 0.8203], ["O", 0.763, 0.0743, 0.6921], ["O", 0.4788, 0.9141, 0.1271], ["O", 0.8982, 0.7227, 0.019], ["O", 0.089, 0.8973, 0.9956], ["O", 0.103, 0.5558, 0.5022], ["O", 0.7194, 0.6251, 0.3943], ["O", 0.3028, 0.7893, 0.148], ["Ga", 0.2544, 0.433, 0.1968], ["O", 0.4684, 0.0563, 0.7509], ["Ga", 0.4605, 0.2657, 0.5693], ["Al", 0.3579, 0.6598, 0.8868], ["Ga", 0.8729, 0.5921, 0.3581], ["O", 0.4941, 0.7484, 0.3216], ["O", 0.6171, 0.2402, 0.6068], ["O", 0.9119, 0.4566, 0.4201], ["O", 0.678, 0.0492, 0.1251], ["Al", 0.1841, 0.7837, 0.2393], ["O", 0.4924, 0.535, 0.4174], ["O", 0.2714, 0.4459, 0.3596], ["O", 0.1039, 0.3388, 0.5013], ["O", 0.44, 0.6678, 0.0112], ["O", 0.27, 0.9402, 0.6622], ["O", 0.7393, 0.0775, 0.4275], ["Ga", 0.1835, 0.9568, 0.8764], ["O", 0.0879, 0.7071, 0.1516], ["O", 0.1038, 0.3162, 0.922], ["O", 0.2739, 0.5405, 0.0857], ["Ga", 0.3281, 0.9278, 0.0744], ["Al", 0.4139, 0.0004, 0.615], ["O", 0.7195, 0.453, 0.5762], ["O", 0.9767, 0.7135, 0.3577], ["Al", 0.4693, 0.5314, 0.0913], ["O", 0.1757, 0.5049, 0.7309], ["O", 0.2469, 0.0597, 0.088], ["O", 0.0979, 0.2866, 0.7018], ["O", 0.4615, 0.1592, 0.2288], ["Ga", 0.7507, 0.1555, 0.555], ["Al", 0.4023, 0.1349, 0.3818], ["Al", 0.981, 0.4655, 0.1477], ["O", 0.6882, 0.8292, 0.0334], ["Ga", 0.1389, 0.0149, 0.3786], ["Al", 0.6574, 0.7593, 0.3401], ["Al", 0.4301, 0.5817, 0.6735], ["Al", 0.6348, 0.9736, 0.4452], ["O", 0.888, 0.571, 0.1982], ["O", 0.9035, 0.8994, 0.1612], ["O", 0.6212, 0.3733, 0.8121], ["Ga", 0.709, 0.8946, 0.8945], ["Al", 0.3095, 0.785, 0.6373], ["O", 0.2372, 0.7182, 0.3657], ["O", 0.365, 0.2761, 0.8241], ["Ga", 0.3838, 0.0921, 0.8742], ["O", 0.108, 0.8877, 0.4812], ["O", 0.2366, 0.2857, 0.1308], ["O", 0.4495, 0.2863, 0.4125], ["O", 0.2715, 0.0832, 0.3398], ["O", 0.8732, 0.2563, 0.5646], ["Al", 0.8656, 0.4074, 0.5522], ["Ga", 0.2069, 0.2632, 0.814], ["O", 0.4666, 0.1498, 0.0005], ["O", 0.6618, 0.8237, 0.4826], ["O", 0.3789, 0.134, 0.5467], ["Ga", 0.1045, 0.7159, 0.4704], ["O", 0.4078, 0.5289, 0.8181], ["O", 0.5042, 0.0207, 0.3813], ["Ga", 0.905, 0.576, 0.932], ["Ga", 0.0959, 0.2502, 0.0665], ["Ga", 0.5801, 0.8052, 0.6183], ["O", 0.2054, 0.6768, 0.9065], ["O", 0.6519, 0.0458, 0.8883], ["O", 0.9106, 0.1915, 0.8557], ["O", 0.0354, 0.5281, 0.0191], ["O", 0.951, 0.3239, 0.1056], ["O", 0.536, 0.4286, 0.0008]]}, "structure_after_r2scan": {"lattice_angstrom": [[11.208, -0.016, 0.273], [-0.016, 11.51, 0.153], [0.273, 0.153, 12.203]], "sites_fractional": [["O", 0.9581, 0.4464, 0.6714], ["O", 0.9955, 0.1187, 0.0664], ["O", 0.6796, 0.924, 0.2822], ["O", 0.5871, 0.022, 0.5844], ["Ga", 0.3979, 0.665, 0.4179], ["Ga", 0.0189, 0.1896, 0.5334], ["Al", 0.1554, 0.6206, 0.0459], ["Ga", 0.6943, 0.4112, 0.944], ["O", 0.4241, 0.4317, 0.2036], ["O", 0.3464, 0.9181, 0.9215], ["Ga", 0.6733, 0.6758, 0.0744], ["Ga", 0.872, 0.2155, 0.0088], ["Ga", 0.453, 0.7607, 0.1963], ["O", 0.0858, 0.8848, 0.7823], ["O", 0.0838, 0.4422, 0.2533], ["O", 0.7131, 0.2529, 0.998], ["O", 0.5816, 0.6435, 0.6171], ["Al", 0.6118, 0.3953, 0.6672], ["Ga", 0.9786, 0.817, 0.8947], ["Al", 0.1135, 0.4348, 0.6223], ["O", 0.8653, 0.9273, 0.8519], ["Ga", 0.3033, 0.1398, 0.1845], ["Al", 0.4255, 0.4186, 0.3454], ["Al", 0.7474, 0.9075, 0.1446], ["O", 0.0203, 0.1167, 0.4077], ["Al", 0.1062, 0.439, 0.4024], ["Ga", 0.1414, 0.6532, 0.7656], ["Al", 0.9165, 0.7309, 0.1451], ["O", 0.5428, 0.6289, 0.1639], ["O", 0.8649, 0.4232, 0.8881], ["O", 0.4573, 0.4216, 0.6284], ["O", 0.0203, 0.0695, 0.6499], ["O", 0.7401, 0.5565, 0.9971], ["Al", 0.622, 0.0273, 0.7288], ["O", 0.1086, 0.9153, 0.2537], ["Ga", 0.4625, 0.3904, 0.873], ["O", 0.6425, 0.8672, 0.7453], ["O", 0.2267, 0.1018, 0.8571], ["Al", 0.6191, 0.1238, 0.9977], ["Ga", 0.1144, 0.9326, 0.633], ["O", 0.3478, 0.6512, 0.5584], ["O", 0.75, 0.7472, 0.1966], ["O", 0.3479, 0.7118, 0.7492], ["Ga", 0.5532, 0.0267, 0.2277], ["Ga", 0.0524, 0.972, 0.1155], ["Ga", 0.9011, 0.0644, 0.7652], ["Ga", 0.6331, 0.5694, 0.4947], ["O", 0.4485, 0.8572, 0.578], ["Ga", 0.9751, 0.3403, 0.8039], ["O", 0.1519, 0.7468, 0.6323], ["O", 0.9855, 0.665, 0.8202], ["O", 0.7661, 0.0853, 0.6897], ["O", 0.4736, 0.9139, 0.1473], ["O", 0.896, 0.7212, 0.0021], ["O", 0.09, 0.8922, 0.9867], ["O", 0.1204, 0.5446, 0.5081], ["O", 0.7385, 0.6418, 0.3951], ["O", 0.2938, 0.7781, 0.16], ["Ga", 0.2505, 0.4217, 0.2047], ["O", 0.4662, 0.0586, 0.7481], ["Ga", 0.4557, 0.2717, 0.5616], ["Al", 0.365, 0.6577, 0.8815], ["Ga", 0.896, 0.6012, 0.3575], ["O", 0.5083, 0.7574, 0.3389], ["O", 0.6079, 0.255, 0.6132], ["O", 0.9293, 0.4638, 0.4276], ["O", 0.6799, 0.0479, 0.1103], ["Al", 0.1566, 0.7666, 0.2574], ["O", 0.4996, 0.5307, 0.412], ["O", 0.2672, 0.4336, 0.3594], ["O", 0.1059, 0.3287, 0.5106], ["O", 0.4508, 0.6622, 0.9915], ["O", 0.2749, 0.943, 0.6621], ["O", 0.7415, 0.1048, 0.4273], ["Ga", 0.1945, 0.9463, 0.8721], ["O", 0.0792, 0.7082, 0.147], ["O", 0.1055, 0.3193, 0.9283], ["O", 0.2743, 0.5339, 0.0923], ["Ga", 0.3315, 0.9124, 0.0713], ["Al", 0.4202, 0.0083, 0.6172], ["O", 0.7199, 0.458, 0.5725], ["O", 0.0191, 0.7089, 0.3652], ["Al", 0.4467, 0.5338, 0.0851], ["O", 0.2098, 0.5182, 0.7056], ["O", 0.2298, 0.036, 0.0994], ["O", 0.1154, 0.3032, 0.7173], ["O", 0.4544, 0.1589, 0.2288], ["Ga", 0.7389, 0.166, 0.5579], ["Al", 0.4055, 0.1389, 0.3848], ["Al", 0.9736, 0.4626, 0.1558], ["O", 0.6804, 0.8302, 0.0203], ["Ga", 0.1261, 0.0071, 0.3754], ["Al", 0.6726, 0.7763, 0.3411], ["Al", 0.371, 0.5562, 0.6768], ["Al", 0.6426, 0.9905, 0.4437], ["O", 0.8895, 0.5789, 0.2076], ["O", 0.9054, 0.8927, 0.1426], ["O", 0.6218, 0.3889, 0.8078], ["Ga", 0.7049, 0.8898, 0.8827], ["Al", 0.3163, 0.7905, 0.6314], ["O", 0.2503, 0.7134, 0.3664], ["O", 0.3728, 0.2711, 0.8305], ["Ga", 0.3934, 0.0955, 0.8785], ["O", 0.1249, 0.8924, 0.4857], ["O", 0.2207, 0.2738, 0.1456], ["O", 0.4593, 0.2869, 0.4097], ["O", 0.264, 0.0968, 0.3349], ["O", 0.8717, 0.2623, 0.5667], ["Al", 0.8724, 0.4144, 0.5578], ["Ga", 0.2106, 0.2579, 0.8264], ["O", 0.4653, 0.1355, 0.0009], ["O", 0.679, 0.8418, 0.4766], ["O", 0.3741, 0.1355, 0.5406], ["Ga", 0.1264, 0.7059, 0.4833], ["O", 0.4053, 0.5243, 0.8175], ["O", 0.5065, 0.0221, 0.3807], ["Ga", 0.9078, 0.5722, 0.9357], ["Ga", 0.0886, 0.2542, 0.0663], ["Ga", 0.5986, 0.8022, 0.6113], ["O", 0.2059, 0.6664, 0.9123], ["O", 0.6508, 0.0425, 0.8785], ["O", 0.9142, 0.1922, 0.8555], ["O", 0.032, 0.5263, 0.0305], ["O", 0.937, 0.3247, 0.1064], ["O", 0.5272, 0.4273, 0.0021]]}, "run_times": ["r²SCAN and HSE06 on the channel's crystal in our DFT code (4 atoms): 11 s on 16 vCPUs (Intel Xeon).", "melt, quench and vibrations of the glass with PET-MAD, 6 runs (125 atoms): 1,431 to 3,516 s each on 4 vCPUs (AMD EPYC, Intel Xeon).", "r²SCAN relaxation of the glass in our DFT code, 6 runs (125 atoms): 185 to 654 s each on 16 vCPUs (AMD EPYC, Intel Xeon).", "levels of the glass in our DFT code, once with HSE06 and twice with dielectric-dependent PBE0, 6 runs (125 atoms): 289 to 630 s each on 16 vCPUs (AMD EPYC, Intel Xeon).", "melt and quench of the insulator on the channel with PET-MAD, 10 runs (307 atoms): 743 to 2,523 s each on 16 vCPUs (AMD EPYC, Intel Xeon).", "r²SCAN relaxation of the stack in our DFT code, 10 runs (397 atoms): 287 to 835 s each on 16 vCPUs (AMD EPYC, Intel Xeon)."]}